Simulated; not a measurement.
{"formula": "CuCdPdO4", "space_group": "Imma", "property": "electric field gradients and quadrupole couplings", "method": {"name": "r²SCAN+U (U = 3 eV on Cu)", "program": "dft", "known_error": "In our tests on 74 crystals, none a known magnet or with a U, 83 quadrupole couplings lay typically 10% from the measured ones, but small ones can be far off, and in four salts with nearly degenerate d orbitals Fe's Mössbauer splittings were mostly 1.6 to 3 times too large."}, "notes": ["The gradients are for atoms at rest. Vzz is the tensor's principal value of largest size. A coupling is the size of eQVzz/h, for the isotope's tabulated quadrupole moment Q (Stone, IAEA, INDC(NDS)-0833, 2021). A site's number counts its element's sites in the structure's order.", "The gradients are those of the magnetic state, whose order, uneven filling of the orbitals or slight distortion can give a site a gradient or an asymmetry that the structure's symmetry forbids. Where it makes a site's atoms differ, the largest is given. An NQR line leaves out the hyperfine field of that order, which would split it.", "The remaining notes are on the crystal's structure and ground state.", "In our tests on ten oxides and oxychlorides of divalent Cu, the gap in r²SCAN with a U missed measured ones by 0.4 eV on average, and was from 1.0 too narrow to 0.4 too wide.", "r²SCAN+U can choose the wrong magnetic order, or give one to a crystal that really has none.", "Where Cu is beyond divalent, the gap and the moments can be false: r²SCAN with a U gave both to LaCuO₃, whose films are paramagnetic metals (Wang et al., arXiv:2504.07369, 2025)."], "caution": "The crystal's structure or ground state is in some doubt; see the notes after the results.", "structure": {"cell": {"a": 5.793, "b": 6.117, "c": 9.525}, "sites": [["Cu", "4c", 0.25, 0.25, 0.25], ["Cd", "4e", 0, 0.25, 0.6584], ["Pd", "4a", 0, 0, 0], ["O", "8h", 0, 0.0377, 0.2099], ["O", "8i", 0.2242, 0.25, 0.9962]], "relaxed_in": "r²SCAN+U (U = 3 eV on Cu)", "starting_structure": "a calculated one from the Alexandria database"}, "values": {"sites": {"Cu": {"Vzz_1e21_V_per_m2": -14.6, "asymmetry": 0.2, "Vzz_axis": "at 88° to its shortest bond (to O)", "isotope": "63Cu", "quadrupole_coupling_size_MHz": 77.8, "highest_NQR_line_MHz": 39.1}, "Cd": {"Vzz_1e21_V_per_m2": -4.21, "asymmetry": 0.55}, "Pd": {"Vzz_1e21_V_per_m2": null}, "O1": {"Vzz_1e21_V_per_m2": 7.82, "asymmetry": 0.07, "isotope": "17O", "quadrupole_coupling_size_MHz": 4.84, "highest_NQR_line_MHz": 1.45}, "O2": {"Vzz_1e21_V_per_m2": -11.7, "asymmetry": 0.27, "isotope": "17O", "quadrupole_coupling_size_MHz": 7.23, "highest_NQR_line_MHz": 2.14}}}, "ground_state": {"method": "r²SCAN+U", "program": "dft", "energy_above_hull_meV_per_atom": 14, "magnetic_order": "antiferromagnetic"}, "notes_on_the_results": {"notes": ["In 10²¹ V/m², Vzz comes out as −3.38 (asymmetry 0.13) at Pd. That isn't given as a value, since it's what is left of large parts that cancel, on which our codes have disagreed.", "By Löwdin's projections, Cu's d orbitals hold 9.28 electrons, and dxy + dx²−y² − (dxz + dyz)/2 − dz² is −0.63, with z along the axis of Vzz. These counts move charge from anions to cations, so they compare only between sites with like neighbours, and to about 0.03 electron. A positive imbalance makes Vzz more positive, but uneven p orbitals, which aren't counted, often outweigh it.", "The remaining notes are on the crystal's structure and ground state.", "The electrons with a U may settle in several states, and this is the lowest that a search found in this cell."]}, "run_times": {"this_property": ["r²SCAN+U single point with electric field gradients (28 atoms, 128 k-points, spin-polarised): 79 s on 16 vCPUs (Intel Xeon).", "r²SCAN+U single point (28 atoms, 128 k-points, spin-polarised): 1.9 min on 16 vCPUs (Intel Xeon).", "Together these used 51 vCPU-minutes."]}}